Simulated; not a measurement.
{"formula": "YbCd", "space_group": "Pm-3m", "property": "surface energy and work function", "of": {"face": "(1 0 0)", "termination": "half a plane of Cd, with Yb at 1.87 Å beneath it as cut"}, "method": {"name": "r²SCAN on a slab", "program": "dft", "known_error": "In our r²SCAN tests, work functions were 0.2 eV too low on average and up to 0.7 (37 faces of 16 crystals), and five elements' mean surface energies within 21% of measurement; compounds' are untested."}, "notes": ["The surface stress is rough: in our test on one face of a metal, it went from 0.8 to 1.9 N/m with the mesh and the thickness.", "The cut leaves half of one plane on each side, and a face that ends in a whole plane can have very different values.", "The cut breaks 28.6 Yb–Cd (3.24 Å), 14.3 Cd–Cd (3.74 Å) and 7.1 Yb–Yb (3.74 Å) bonds per nm², for the two new faces together.", "The slab is bare and stoichiometric. A learned potential (PET-OMat) chose its cut and starting positions, from which r²SCAN relaxed it. A reconstruction may have been missed, and no other thickness was tried.", "The values leave out spin–orbit coupling.", "The remaining notes are on the crystal's structure and ground state.", "r²SCAN binds trivalent Yb too weakly, by about 0.6 eV for each Yb atom beyond its usual error, and divalent YbCl₂ by 0.4, in our tests against measurement. It also puts Yb's filled 4f levels too high, which narrows the gap of a compound of divalent Yb or closes it."], "caution": "The crystal's structure or ground state is in some doubt; see the notes after the results.", "values": {"surface_energy_J_per_m2": 1.05, "work_function_eV": 3.61, "tensile_surface_stress_averaged_over_directions_N_per_m": 0.2, "outer_atoms_move_out_from_slab_middle_A": {"Cd": -0.04}}, "structure": {"cell": {"a": 3.743}, "sites": [["Yb", "1a", 0, 0, 0], ["Cd", "1b", 0.5, 0.5, 0.5]], "relaxed_in": "r²SCAN", "starting_structure": "a calculated one from the Materials Project", "slab": {"atoms": 16, "thickness_A": 15.0, "surface_cell": {"a": 3.74, "b": 7.49, "gamma": 90.0}}}, "ground_state": {"method": "r²SCAN", "program": "dft", "energy_above_hull_meV_per_atom": 0, "magnetic_order": "none"}, "notes_on_the_results": {"notes": ["Another cut of this face gives 0.99 J/m², as the mean of its two sides.", "The remaining notes are on the crystal's structure and ground state.", "Spin–orbit coupling takes the ground state's density of states at the Fermi level from 1.05 to 2.10 per eV per atom. So large a change may come from a sharp peak, and is then unreliable."]}, "run_times": {"this_property": ["The learned potential PET-OMat, first guess at the structure, which DFT may not use (2 atoms): 9 s on 4 vCPUs (AMD EPYC).", "The learned potential PET-OMat, screening and relaxations of candidate slabs, 3 runs (at most 112 atoms): from 15 s (1 face) to 46 s (8 faces) on 16 vCPUs, summing to 79 s.", "r²SCAN relaxation in a fixed cell, 4 runs (cell with vacuum): from 17 s (12 atoms, 70 k-points, 4 steps) to 59 s (28 atoms, 28 k-points, 5 steps) on 16 vCPUs (AMD EPYC), summing to 1.9 min.", "r²SCAN relaxation in a fixed cell (8 atoms, 100 k-points, cell with vacuum, 4 steps): 38 s on 4 vCPUs (AMD EPYC).", "r²SCAN single point, 3 runs (cell with vacuum): from 21 s (12 atoms, 165 k-points) to 63 s (28 atoms, 66 k-points) on 16 vCPUs (AMD EPYC), summing to 1.8 min.", "r²SCAN single point, 7 runs: from 12 s (2 atoms, 4,050 k-points) to 78 s (4 atoms, 1,980 k-points) on 4 vCPUs (AMD EPYC), summing to 4.9 min.", "Together these used 1.7 vCPU-hours.", "These runs were for 5 cuts of its faces together."]}}